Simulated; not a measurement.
{"formula": "MgFe2RuC", "space_group": "P4/mmm", "property": "optical response and colour of a metal", "method": {"name": "r²SCAN", "program": "dft", "known_error": "In our tests on 21 metals, its reflectance near 633 nm missed the measured one by 4 percentage points in the median, but by 19 to 28 in copper, TiN and AuAl₂, and in an earlier test by 38 in VN."}, "notes": ["The spectrum is that of independent particles, without local fields or spin–orbit coupling. The free electrons' damping isn't calculated, but taken as 0.1 eV. The transitions between bands are smeared by 0.1 eV, and their lifetimes, which would smooth peaks and dips, are left out.", "A reflectance is a flat surface's at normal incidence, and the colour is that of its mirror reflection in daylight. They and ε are means over polarisations. The film is free-standing and has that mean ε, and the sunlight is AM1.5G. The sphere is far smaller than the wavelength, and a value for a range is a mean over photon energy.", "These are the figures of the magnetic order that is given, and can change much with that order. The plasma energy and colour can be far off if the moments are false. Its magnetic order, with its orbitals, has less symmetry than the structure, and so adds to any difference between polarisations. Domains, or warmth, would average that part out.", "The lowest plasmon is taken as the first energy at which ε₁ rises through zero with an ε₂ under 2, or under 5 if that zero is sharp. The strongest peak of energy loss can lie far higher. Over 8 eV ε₁ often grazes zero, so the plasmon can be many eV wide, and another zero could have counted. Its energy hasn't been tested against measurement.", "The remaining notes are on the crystal's structure and ground state.", "r²SCAN puts the magnetic metals Cr, Fe and Co too low in energy beside many of their compounds, so one that has been made can seem unstable, most of all where that element is among its competing phases.", "r²SCAN can give a metal moments that are too large, or that the real one lacks, and can choose the wrong order."], "caution": "The crystal's structure or ground state is in some doubt; see the notes after the results.", "values": {"unscreened_plasma_energy_of_free_electrons_eV": 2.24, "polarisation_of_plasmon_and_onset": "across c", "lowest_plasmon_eV": 16.32, "interband_onset_eV": null, "reflectance_percent": {"450 nm": 46, "550 nm": 47, "633 nm": 46, "650 nm": 46}, "permittivity_at_633_nm": {"ε1": 5.0, "ε2": 16}, "interband_ε2": {"0.5 eV": 45, "0.75 eV": 43, "1 eV": 39, "1.25 eV": 29, "1.5 eV": 20, "2 eV": 16, "3 eV": 15, "5 eV": 7.5}, "colour_CIELAB": {"L*": 74, "a*": -2, "b*": 1, "C*": 2}, "sunlight_absorbed_by_an_opaque_piece_percent": 47, "daylight_through_a_10_nm_film_percent": 27, "width_of_hyperbolic_range_eV": null, "absorption_of_a_small_sphere_in_water_um2_per_um3": {"400 to 700 nm": 14, "700 to 1350 nm": 6.0}, "mean_interband_ε2_from_800_to_2500_nm": 35}, "structure": {"cell": {"a": 3.889, "c": 4.05}, "sites": [["Mg", "1a", 0, 0, 0], ["Fe", "2e", 0, 0.5, 0.5], ["Ru", "1c", 0.5, 0.5, 0], ["C", "1d", 0.5, 0.5, 0.5]], "relaxed_in": "r²SCAN", "starting_structure": "a calculated one from the Alexandria database"}, "ground_state": {"method": "r²SCAN", "program": "dft", "energy_above_hull_meV_per_atom": 116, "magnetic_order": "antiferromagnetic"}, "notes_on_the_results": {"notes": ["The free electrons' plasma energy is 2.24 eV (2.3 across c and 2.2 along c). The plasmon is given for light polarised across c, where the crystal conducts best. That polarisation's ε₁ first rises through zero at 0.47 eV, but with an ε₂ of 44 that is too damped to count as a plasmon. The lowest zero that is sharp, or has little loss, is the plasmon at 16.32 eV.", "For light polarised across c, the ε₂ of the transitions between bands is already over 1 at 0.3 eV, the lowest energy that is looked at, so no onset is given. A clear window, in which it stays under 1 just above the plasmon, is looked for only where the plasmon lies under 5 eV.", "The absorption of a small sphere of it in water has no strong, clear peak between 0.5 and 5 eV, but rises to 52 μm² per μm³ by 5 eV. The sphere's plasmon needs ε₁ near −3.5 and a small ε₂.", "From 3.56 eV to 4.92 eV, ε₁ is negative for one polarisation and positive for another, and that is the widest of several such stretches. But to count as hyperbolic it has to be larger in size than ε₂ in both, and no such range is 0.05 eV wide. Within that stretch it comes nearest at 4.21 eV, where ε is 0.65 + 8.1i across c and −2.0 + 9.4i along c.", "The order of its spins splits polarisations that the structure makes alike, so its contrast between polarisations and any hyperbolic range may owe something to that order, and aren't given as values.", "The remaining notes are on the crystal's structure and ground state.", "In its magnetic order, a distortion strains the crystal by up to 1.3%, which is averaged out in the structure that is given."]}, "run_times": {"this_property": ["r²SCAN single point with independent-particle optics (10 atoms, 768 k-points, 384-point k-mesh for the optics, 134 bands, k·p interpolation between the k-points, spin-polarised): 96 s on 16 vCPUs (Intel Xeon)."]}}